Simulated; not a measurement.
{"material": "amorphous Nb₅₈Si₄₂ oxide", "family": "optical oxide films and glasses", "design": {"base": "Nb", "second": "Si", "second_percent": 42, "third": null, "third_percent": 0, "fourth": null, "fourth_percent": 0}, "nominal_atomic_percent": {"Nb": 17.63, "O": 69.6, "Si": 12.77}, "method": "One cell of this glass, which learned potentials quenched from the melt and DFT then relaxed. One cell's values scatter about the glass's. Springs kept the hot anions from pairing. So fast a quench leaves more disorder than a real glass has, and the composition may really crystallise or unmix. VASP then calculated the cells in r²SCAN+rVV10 at one k-point, without spin. A cell counts as relaxed if no force is over 0.15 eV/Å. A learned potential proposes how the ions follow a strain or a field, and directions in which it slides are pinned. That can leave one cell's modulus a fifth too high. The moduli are Voigt's averages, an upper bound. Neighbours are counted within 1.32 times the cation's usual distance to its three nearest anions, and their means are over the cations. The mean bond length averages each kind of bond's median. The formation energy is from the elements' crystals and molecules, whose runs had their own cutoff and k-meshes, with no correction. The electrons' responses are plain r²SCAN's. The spectrum is of independent electrons on a finer mesh, with the empty bands raised by HSE06's shift. Tauc's line is fitted where α is 30,000 to 200,000 per cm, and no gap is given where it ends well below the cells' lowest transitions. The index is at 633 nm, from ε∞ in a finite field, with that spectrum's dispersion.", "check_against_measurements": {"summary": "Against measurements on dense films and bulk glasses of oxides and oxynitrides, this method's mean error, and its root-mean-square error in a change, were: density 1% low and 5% (45 cases); Young's modulus 18% low and 21% (29 cases); index 1% high and 3% (34 cases); dielectric constant κ 3% low and 37% (76 cases); Tauc gap 13% low and 23% (31 cases, and 1 with no value). Over amorphous materials of all sorts, they were 1% high and 2% for 50 bond lengths, and 1% high and 13% for 53 coordination numbers. No formation energy or thermal conductivity was compared.", "properties": {"density": {"bar": "met", "least_change_taken_as_resolved": "12%"}, "Young's modulus": {"bar": "missed, with an error in a change of 21% (23% among films), against a bar of 11% and 64% for predicting no change", "least_change_taken_as_resolved": "26%"}, "refractive index": {"bar": "missed, with an error in a change of 4.1% among films, against a bar of 3.5% and 19% for predicting no change", "least_change_taken_as_resolved": "7%"}, "dielectric constant κ": {"bar": "missed, with an error in a change of 37% (45% among films), against a bar of 15% and 90% for predicting no change", "least_change_taken_as_resolved": "57%"}, "Tauc gap": {"bar": "missed, with an error in a change of 23%, against a bar of 9% and 39% for predicting no change", "least_change_taken_as_resolved": "26%"}, "mean bond length": {"bar": "missed, with an error in a change of 2.7% among films, against a bar of 2% and 22% for predicting no change", "least_change_taken_as_resolved": "4%"}, "mean coordination number": {"bar": "missed, with an error in a change of 13% (15% among films), against a bar of 10% and 69% for predicting no change", "least_change_taken_as_resolved": "17%"}}}, "atoms_in_the_cell": {"Nb": 18, "O": 71, "Si": 13}, "density_g_per_cm3": 3.241, "youngs_modulus_gpa": 49.822, "mean_coordination": 4.774, "mean_bond_length_angstrom": 1.822, "formation_energy_ev_per_atom": -2.852, "bulk_modulus_gpa": 34.512, "shear_modulus_gpa": 19.78, "failures": [], "structure_from_the_learned_potential": {"cubic_cell_side_angstrom": 11.685, "positions_angstrom": {"Nb": [[0.913, 10.258, 11.247], [1.62, 2.002, 0.788], [4.605, 7.882, 2.547], [5.648, 4.284, 3.712], [9.275, 0.477, 6.62], [1.192, 4.935, 10.884], [3.071, 5.337, 4.873], [2.617, 7.915, 0.332], [9.71, 11.234, 9.429], [6.19, 0.948, 4.653], [9.217, 10.906, 0.888], [3.338, 1.375, 6.786], [7.522, 2.451, 1.688], [10.38, 2.647, 11.357], [0.88, 10.853, 5.781], [9.298, 5.2, 3.47], [4.028, 8.717, 5.641], [10.858, 7.589, 5.943]], "O": [[6.485, 8.055, 2.322], [0.576, 3.069, 3.709], [0.327, 6.455, 6.906], [9.78, 4.579, 5.202], [6.148, 10.478, 8.954], [8.193, 8.549, 4.289], [10.9, 4.923, 2.538], [2.641, 7.636, 2.165], [7.55, 3.868, 9.721], [7.522, 0.933, 6.13], [1.682, 0.228, 0.1], [3.096, 2.376, 8.415], [6.859, 1.292, 9.274], [4.781, 8.905, 7.404], [7.097, 5.582, 4.311], [8.699, 9.379, 1.864], [4.452, 8.316, 0.652], [6.213, 2.928, 4.84], [8.957, 3.803, 7.496], [6.766, 2.219, 11.672], [2.346, 1.653, 2.539], [7.237, 6.19, 6.862], [6.804, 10.843, 4.219], [8.609, 0.779, 1.718], [7.033, 9.666, 6.476], [11.496, 5.826, 11.312], [4.993, 5.272, 5.669], [0.045, 9.162, 5.421], [4.251, 9.261, 3.782], [1.31, 5.061, 8.95], [2.099, 0.14, 7.112], [11.562, 3.858, 7.031], [6.386, 1.372, 2.814], [5.716, 7.71, 5.219], [1.482, 4.13, 1.353], [6.102, 3.868, 1.99], [0.619, 3.04, 10.882], [4.438, 0.731, 5.085], [5.104, 3.204, 9.834], [11.485, 1.94, 1.187], [8.921, 10.539, 7.975], [4.402, 0.671, 9.983], [3.021, 7.193, 5.47], [9.198, 10.708, 5.324], [10.066, 2.028, 5.842], [3.788, 3.849, 3.911], [5.001, 0.65, 7.479], [2.266, 4.752, 6.467], [4.545, 6.126, 3.23], [0.899, 0.374, 4.332], [11.43, 10.445, 9.737], [1.562, 5.452, 3.728], [7.168, 8.125, 8.586], [2.542, 9.822, 5.851], [11.006, 10.794, 0.847], [3.017, 2.59, 11.22], [9.685, 1.157, 8.413], [10.4, 6.856, 4.423], [9.764, 0.968, 10.952], [2.489, 9.439, 10.675], [8.634, 10.424, 10.838], [8.707, 6.707, 2.442], [2.368, 2.199, 5.359], [8.435, 3.608, 3.049], [8.814, 6.009, 8.946], [9.36, 7.758, 7.078], [2.614, 6.22, 11.237], [10.134, 3.816, 9.833], [0.812, 8.724, 0.614], [11.241, 11.39, 6.863], [9.047, 3.355, 0.671]], "Si": [[7.803, 9.909, 5.081], [8.139, 7.032, 7.901], [6.597, 2.667, 10.122], [8.885, 4.383, 9.0], [3.824, 2.211, 9.887], [6.29, 6.268, 5.576], [0.945, 5.008, 7.391], [6.301, 9.294, 7.864], [5.607, 0.299, 8.935], [8.035, 8.156, 2.714], [0.738, 4.409, 2.777], [10.105, 3.549, 6.392], [1.586, 1.837, 3.975]]}}, "structure_relaxed_by_dft": {"cubic_cell_side_angstrom": 11.759, "positions_angstrom": {"Nb": [[0.945, 10.317, 11.41], [1.615, 2.036, 0.748], [4.654, 7.921, 2.795], [5.768, 4.315, 3.721], [9.344, 0.488, 6.696], [1.174, 5.018, 10.963], [3.144, 5.302, 4.929], [2.633, 7.978, 0.569], [9.841, 11.284, 9.487], [6.252, 1.034, 4.745], [9.255, 10.99, 0.846], [3.361, 1.498, 6.712], [7.603, 2.473, 1.671], [10.446, 2.656, 11.37], [0.884, 10.888, 5.83], [9.357, 5.279, 3.487], [3.95, 8.756, 5.731], [10.948, 7.659, 6.017]], "O": [[6.502, 8.099, 2.347], [0.456, 3.011, 3.655], [0.382, 6.516, 6.922], [9.858, 4.487, 5.142], [6.091, 10.529, 8.896], [8.224, 8.678, 4.277], [10.983, 5.019, 2.582], [2.706, 7.558, 2.383], [7.602, 3.787, 9.689], [7.62, 1.001, 6.22], [1.694, 0.234, 0.076], [3.135, 2.431, 8.395], [6.856, 1.245, 9.299], [4.9, 8.751, 7.406], [7.175, 5.673, 4.303], [8.686, 9.479, 1.829], [4.418, 8.492, 0.913], [6.347, 3.008, 4.92], [9.058, 3.787, 7.477], [6.841, 2.208, 11.72], [2.293, 1.675, 2.517], [7.289, 6.486, 6.778], [6.765, 10.953, 4.398], [8.666, 0.802, 1.679], [7.144, 9.602, 6.537], [11.51, 5.862, 11.367], [5.076, 5.374, 5.711], [0.032, 9.203, 5.384], [4.108, 9.387, 3.924], [1.299, 5.133, 9.02], [2.156, 0.228, 6.999], [11.664, 3.932, 7.042], [6.565, 1.4, 2.927], [5.656, 7.796, 4.981], [1.444, 4.13, 1.364], [6.093, 3.791, 1.993], [0.611, 3.102, 10.94], [4.443, 0.914, 5.034], [5.136, 3.171, 9.911], [11.543, 1.919, 1.113], [8.978, 10.641, 8.034], [4.377, 0.658, 9.913], [3.041, 7.188, 5.436], [9.233, 10.8, 5.393], [10.243, 1.986, 5.91], [3.929, 3.826, 4.034], [5.04, 0.697, 7.401], [2.338, 4.789, 6.56], [4.625, 6.07, 3.242], [0.9, 0.344, 4.368], [11.536, 10.455, 9.873], [1.615, 5.326, 3.798], [7.271, 8.188, 8.711], [2.45, 9.747, 6.175], [11.038, 10.842, 0.848], [2.993, 2.564, 11.206], [9.84, 1.15, 8.474], [10.343, 6.861, 4.576], [9.839, 0.957, 10.982], [2.434, 9.385, 10.814], [8.698, 10.513, 10.858], [8.789, 6.817, 2.474], [2.305, 2.283, 5.31], [8.443, 3.722, 2.976], [8.791, 5.973, 8.916], [9.508, 7.836, 7.223], [2.544, 6.299, 11.469], [10.181, 3.83, 9.852], [0.967, 8.944, 0.961], [11.345, 11.373, 6.939], [9.118, 3.354, 0.634]], "Si": [[7.84, 9.995, 5.139], [8.215, 7.118, 7.941], [6.633, 2.619, 10.16], [8.928, 4.351, 8.985], [3.827, 2.212, 9.876], [6.321, 6.414, 5.509], [0.984, 5.067, 7.441], [6.366, 9.283, 7.911], [5.595, 0.295, 8.872], [8.061, 8.253, 2.707], [0.712, 4.39, 2.804], [10.23, 3.538, 6.387], [1.516, 1.82, 3.959]]}}, "run_times": ["melt and quench on the learned potential PET-MAD-S 1.6 (with VASP's single points, to correct its pressure), 6 runs (102 atoms): 7,527 to 8,203 s each on 4 vCPUs (AMD EPYC).", "r²SCAN+rVV10 relaxation in VASP, 6 runs (102 atoms): 371 to 1,900 s each on 16 vCPUs (AMD EPYC, Intel Xeon).", "r²SCAN response to a field in VASP, 4 runs (102 atoms): 1,791 to 3,682 s each on 16 vCPUs (AMD EPYC, Intel Xeon).", "r²SCAN response to a field in VASP (again, by damped steps, as the Born charges had missed their sum rule), 3 runs (102 atoms): 2,573 to 12,177 s each on 16 vCPUs (AMD EPYC, Intel Xeon).", "r²SCAN+rVV10 force constants in VASP, 4 runs (102 atoms): 518 to 797 s each on 16 vCPUs (AMD EPYC, Intel Xeon).", "r²SCAN+rVV10 elastic constants in VASP, 6 runs (102 atoms): 782 to 1,395 s each on 16 vCPUs (AMD EPYC, Intel Xeon).", "HSE06 levels in VASP, 4 runs (102 atoms): 200 to 416 s each on 16 vCPUs (AMD EPYC).", "r²SCAN optical spectrum in VASP, 4 runs (102 atoms): 744 to 1,481 s each on 16 vCPUs (AMD EPYC)."]}